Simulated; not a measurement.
{"material": "amorphous Zr₀.₇La₀.₃O₁.₈₅ on InAlAs₂", "family": "amorphous insulators on silicon, germanium and other cubic channels", "design": {"channel": "InAlAs2", "host": "Zr", "guest": "La", "share": 0.3, "nitrogen": 0}, "what": "one cell of amorphous Zr₀.₇La₀.₃O₁.₈₅", "formula": "La10Zr24O63", "method": "Quenched from the melt with the learned potential PET-MAD, which also gave the vibrations, and relaxed with its cell in r²SCAN (our DFT code). The gap with vibrations is from one snapshot, so its difference from the gap at rest is noisy. A gap is at Γ. It passes over one filled level for every 20 anions, and up to as many empty ones that are spread over fewer than ten atoms. The optical permittivity is from r²SCAN in VASP.", "check_against_measurements": {"summary": "This method failed its check, against internal photoemission from one group on 12 channels and photoemission from seven groups on silicon. Between channels, a change in the insulator's conduction edge over the channel's valence edge was 0.68 eV off (root mean square), where 0.5 was allowed and predicting no change gives 0.70. A change of insulator was 0.69 eV off for electrons, against 0.64, and 0.87 for holes, against 0.92. Without silica, both were about twice as far off as predicting no change. Against internal photoemission, the conduction edges of insulators other than silica lay 0.5 eV too low on silicon, on average, and 0.5 eV too high on germanium. Barriers for holes were 0.7 eV too high on average, and Al₂O₃'s and HfO₂'s on silicon 0.9 to 2.3 eV too high. Nine of the alloy channels weren't compared, SiGe among them. The channel's gap, which the barrier for electrons subtracts, is unchecked, as are the density, the permittivity and the bonds.", "properties": {}}, "caveats": ["By our own rule, a cell is partly crystallised if its cations' strongest Bragg peak is over half a perfect crystal's. Glassy ones have 0.15 to 0.4 of it, and some lie between.", "The hybrid's gaps of these glasses can miss those of real films by about 2 eV either way. Silica's is 9.9 eV against a measured 8.9 (Afanas'ev and Stesmans, 2000)."], "quench_ps": 13.8, "partly_crystallised": false, "density_g_cm3": 5.249, "optical_permittivity_zz": 4.107, "gap_ev": {"r2scan": 4.378, "hse06": 5.45, "dielectric_dependent_pbe0": 6.151, "dielectric_dependent_pbe0_with_vibrations": 5.865}, "cations": {"La": {"anions_around": 7.0, "median_bond_angstrom": 2.482}, "Zr": {"anions_around": 5.875, "median_bond_angstrom": 2.088}}, "largest_force_left_ev_angstrom": 0.051, "structure_from_learned_potential": {"lattice_angstrom": [[11.317, 0.0, 0.0], [0.0, 11.317, 0.0], [0.0, 0.0, 11.317]], "sites_fractional": [["O", 0.0979, 0.7384, 0.3366], ["Zr", 0.353, 0.5039, 0.1672], ["O", 0.595, 0.3119, 0.002], ["O", 0.2393, 0.2877, 0.723], ["Zr", 0.3573, 0.9021, 0.2596], ["Zr", 0.2931, 0.993, 0.9955], ["O", 0.7864, 0.3818, 0.1302], ["Zr", 0.265, 0.9403, 0.5059], ["O", 0.5939, 0.195, 0.4506], ["O", 0.3601, 0.3902, 0.0016], ["La", 0.9981, 0.7729, 0.6664], ["O", 0.678, 0.688, 0.3189], ["O", 0.5512, 0.5569, 0.9058], ["O", 0.986, 0.7796, 0.0929], ["O", 0.0914, 0.3054, 0.2352], ["La", 0.511, 0.7426, 0.0345], ["Zr", 0.2953, 0.8243, 0.7587], ["Zr", 0.456, 0.22, 0.3567], ["O", 0.4151, 0.1206, 0.9102], ["Zr", 0.6276, 0.0139, 0.1586], ["O", 0.9588, 0.5046, 0.2995], ["O", 0.4424, 0.4271, 0.7228], ["O", 0.53, 0.165, 0.196], ["La", 0.8695, 0.1506, 0.629], ["O", 0.3227, 0.5628, 0.339], ["O", 0.1105, 0.0195, 0.0155], ["O", 0.1923, 0.8122, 0.6002], ["O", 0.5051, 0.1519, 0.6954], ["O", 0.224, 0.0199, 0.8188], ["Zr", 0.8512, 0.5484, 0.8537], ["O", 0.9812, 0.5003, 0.9885], ["O", 0.1304, 0.48, 0.4834], ["La", 0.1296, 0.2555, 0.4465], ["O", 0.1389, 0.7962, 0.8359], ["O", 0.0095, 0.2004, 0.8184], ["O", 0.8668, 0.6997, 0.5228], ["O", 0.4404, 0.7483, 0.2241], ["O", 0.4505, 0.9605, 0.1161], ["O", 0.2327, 0.8649, 0.1294], ["Zr", 0.7688, 0.2286, 0.008], ["Zr", 0.3739, 0.5083, 0.8637], ["La", 0.8838, 0.4771, 0.538], ["La", 0.3334, 0.4847, 0.5557], ["O", 0.5103, 0.5815, 0.5214], ["O", 0.7557, 0.628, 0.0017], ["O", 0.7283, 0.1703, 0.8064], ["Zr", 0.8473, 0.0587, 0.3334], ["O", 0.9561, 0.2457, 0.0488], ["Zr", 0.1273, 0.5702, 0.331], ["Zr", 0.0315, 0.0282, 0.8512], ["O", 0.8853, 0.968, 0.9335], ["O", 0.9841, 0.9716, 0.6923], ["O", 0.2183, 0.1004, 0.569], ["O", 0.6153, 0.7947, 0.5113], ["O", 0.7357, 0.5514, 0.713], ["O", 0.7711, 0.3299, 0.5978], ["O", 0.3353, 0.6212, 0.0152], ["Zr", 0.654, 0.4824, 0.045], ["La", 0.5728, 0.0028, 0.5248], ["O", 0.9284, 0.1786, 0.4299], ["O", 0.2765, 0.1444, 0.1062], ["O", 0.3896, 0.8658, 0.9078], ["La", 0.1292, 0.6501, 0.9844], ["O", 0.6671, 0.9557, 0.3203], ["O", 0.7911, 0.9881, 0.5013], ["O", 0.3365, 0.3052, 0.4614], ["O", 0.894, 0.728, 0.8454], ["La", 0.6329, 0.3534, 0.7369], ["Zr", 0.9648, 0.4147, 0.1463], ["O", 0.1626, 0.5249, 0.1595], ["O", 0.3819, 0.6702, 0.7456], ["O", 0.0168, 0.0555, 0.241], ["O", 0.0173, 0.3136, 0.6095], ["O", 0.3953, 0.8292, 0.4288], ["Zr", 0.5142, 0.691, 0.3845], ["O", 0.7755, 0.3903, 0.8988], ["Zr", 0.0654, 0.873, 0.2296], ["O", 0.1966, 0.9503, 0.341], ["Zr", 0.5877, 0.0584, 0.8302], ["O", 0.1956, 0.5007, 0.83], ["O", 0.9772, 0.5129, 0.7286], ["O", 0.403, 0.0497, 0.3821], ["O", 0.7772, 0.1237, 0.177], ["Zr", 0.8411, 0.8107, 0.997], ["Zr", 0.3239, 0.1337, 0.7166], ["Zr", 0.7727, 0.8007, 0.4133], ["Zr", 0.092, 0.1627, 0.129], ["O", 0.5315, 0.5432, 0.154], ["La", 0.5913, 0.6929, 0.6905], ["O", 0.3937, 0.339, 0.2192], ["O", 0.8985, 0.8826, 0.3095], ["O", 0.62, 0.9107, 0.749], ["O", 0.3813, 0.9523, 0.6511], ["Zr", 0.4348, 0.2396, 0.0623], ["O", 0.6848, 0.8606, 0.0701], ["Zr", 0.084, 0.3608, 0.7658], ["O", 0.6489, 0.0886, 0.995]]}, "structure_after_r2scan": {"lattice_angstrom": [[11.346, 0.019, -0.094], [0.019, 11.135, -0.131], [-0.094, -0.131, 11.487]], "sites_fractional": [["O", 0.1102, 0.7412, 0.3457], ["Zr", 0.3523, 0.5151, 0.164], ["O", 0.5941, 0.3137, 0.9979], ["O", 0.244, 0.287, 0.7272], ["Zr", 0.3552, 0.9075, 0.2587], ["Zr", 0.2945, 0.9948, 0.9967], ["O", 0.7881, 0.3866, 0.1242], ["Zr", 0.2576, 0.9244, 0.5082], ["O", 0.5878, 0.2094, 0.4523], ["O", 0.3567, 0.3936, 0.9989], ["La", 0.9971, 0.7564, 0.6724], ["O", 0.6754, 0.6881, 0.3248], ["O", 0.546, 0.5637, 0.9066], ["O", 0.9834, 0.7823, 0.1003], ["O", 0.091, 0.307, 0.2351], ["La", 0.5125, 0.7472, 0.0352], ["Zr", 0.2922, 0.8247, 0.7613], ["Zr", 0.4558, 0.2317, 0.3495], ["O", 0.419, 0.1188, 0.9128], ["Zr", 0.6287, 0.0202, 0.1596], ["O", 0.9588, 0.5089, 0.2972], ["O", 0.4437, 0.4278, 0.7219], ["O", 0.5342, 0.1764, 0.1922], ["La", 0.8768, 0.1451, 0.6303], ["O", 0.3213, 0.5658, 0.3374], ["O", 0.1141, 0.022, 0.01], ["O", 0.188, 0.7987, 0.6036], ["O", 0.506, 0.1425, 0.6964], ["O", 0.2281, 0.0202, 0.8182], ["Zr", 0.8506, 0.5445, 0.8526], ["O", 0.9829, 0.4974, 0.9847], ["O", 0.127, 0.4793, 0.4812], ["La", 0.133, 0.2445, 0.4425], ["O", 0.135, 0.8086, 0.8391], ["O", 0.0153, 0.1936, 0.8153], ["O", 0.864, 0.6927, 0.5242], ["O", 0.4363, 0.7477, 0.2249], ["O", 0.45, 0.9621, 0.1177], ["O", 0.2276, 0.8711, 0.1336], ["Zr", 0.7712, 0.2303, 0.0061], ["Zr", 0.3716, 0.5084, 0.8628], ["La", 0.893, 0.4669, 0.5284], ["La", 0.3305, 0.4875, 0.5584], ["O", 0.5048, 0.5822, 0.5181], ["O", 0.7556, 0.6306, 0.9964], ["O", 0.7289, 0.1616, 0.8005], ["Zr", 0.8466, 0.0585, 0.3332], ["O", 0.9565, 0.2459, 0.0475], ["Zr", 0.13, 0.5683, 0.3309], ["Zr", 0.0345, 0.0163, 0.8487], ["O", 0.8886, 0.9665, 0.9326], ["O", 0.9812, 0.9601, 0.6903], ["O", 0.2223, 0.0934, 0.5689], ["O", 0.6123, 0.8002, 0.5128], ["O", 0.7298, 0.5528, 0.7194], ["O", 0.7779, 0.327, 0.5975], ["O", 0.331, 0.6259, 0.0131], ["Zr", 0.653, 0.485, 0.0403], ["La", 0.567, 0.0128, 0.5143], ["O", 0.9297, 0.1787, 0.4307], ["O", 0.277, 0.1502, 0.1046], ["O", 0.3853, 0.8611, 0.9109], ["La", 0.1254, 0.655, 0.9839], ["O", 0.6703, 0.9589, 0.3173], ["O", 0.7845, 0.9921, 0.5025], ["O", 0.3327, 0.3073, 0.4566], ["O", 0.9093, 0.721, 0.8557], ["La", 0.6345, 0.3479, 0.7283], ["Zr", 0.9677, 0.4189, 0.1434], ["O", 0.1596, 0.5293, 0.1578], ["O", 0.3747, 0.6659, 0.7435], ["O", 0.0123, 0.0539, 0.2354], ["O", 0.0272, 0.3072, 0.6081], ["O", 0.3933, 0.8352, 0.4269], ["Zr", 0.512, 0.6923, 0.3848], ["O", 0.7733, 0.3863, 0.8961], ["Zr", 0.0648, 0.8722, 0.239], ["O", 0.1969, 0.9624, 0.3457], ["Zr", 0.5906, 0.0526, 0.8344], ["O", 0.1931, 0.5051, 0.8277], ["O", 0.974, 0.5084, 0.7258], ["O", 0.4116, 0.0579, 0.3673], ["O", 0.7788, 0.1265, 0.1807], ["Zr", 0.841, 0.8112, 0.9994], ["Zr", 0.3254, 0.1298, 0.7172], ["Zr", 0.7713, 0.8014, 0.4212], ["Zr", 0.0908, 0.1612, 0.1274], ["O", 0.5327, 0.5461, 0.1489], ["La", 0.5836, 0.6915, 0.6923], ["O", 0.3919, 0.3488, 0.215], ["O", 0.9036, 0.8809, 0.3252], ["O", 0.6197, 0.8889, 0.7802], ["O", 0.3787, 0.9418, 0.6505], ["Zr", 0.4341, 0.2452, 0.0604], ["O", 0.688, 0.8637, 0.0742], ["Zr", 0.0863, 0.3574, 0.766], ["O", 0.654, 0.0889, 0.9959]]}, "run_times": ["r²SCAN and HSE06 on the channel's crystal in our DFT code (8 atoms): 322 s on 16 vCPUs (Intel Xeon).", "melt, quench and vibrations of the glass with PET-MAD, 6 runs (97 atoms): 1,274 to 2,112 s each on 4 vCPUs (AMD EPYC, Intel Xeon).", "r²SCAN relaxation of the glass in our DFT code, 6 runs (97 atoms): 145 to 419 s each on 16 vCPUs (AMD EPYC).", "levels of the glass in our DFT code, once with HSE06 and twice with dielectric-dependent PBE0, 6 runs (97 atoms): 240 to 477 s each on 16 vCPUs (AMD EPYC, Intel Xeon).", "melt and quench of the insulator on the channel with PET-MAD, 10 runs (234 atoms): 536 to 1,420 s each on 16 vCPUs (AMD EPYC, Intel Xeon).", "r²SCAN relaxation of the stack in our DFT code, 10 runs (234 atoms): 281 to 722 s each on 16 vCPUs (AMD EPYC, Intel Xeon)."]}